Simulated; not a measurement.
{"formula": "Ac6PuO12", "space_group": "R-3", "property": "Bader charges", "method": {"name": "r²SCAN+U (U = 1 eV on Pu), with Bader's analysis of the density", "program": "our DFT code", "known_error": "In our tests on over 100 crystals, our DFT code's and VASP's mean charges of an element differed by 0.01 e in the median, and by about 0.3 e at most, in perchlorates, where our DFT code's match a calculation with all the electrons."}, "notes": ["Sites are numbered by element in the order of the structure's list, and are given only where an element's atoms differ by 0.05 e or more.", "A Bader charge is not an oxidation state: in a salt it's usually smaller, and in an alloy it also counts how the atoms share the space.", "Our own script averages the atoms' charges, and gives any maximum of the density on a bond between two like atoms of a non-metal or metalloid to those atoms.", "The values leave out spin–orbit coupling.", "The remaining notes are on the crystal's structure and ground state.", "r²SCAN+U can choose the wrong magnetic order, or give one to a crystal that really has none."], "caution": "The crystal's structure or ground state is in some doubt; see the notes after the results.", "values": {"mean_charges_e": {"Ac": 2.26, "Pu": 2.65, "O": -1.35}, "charges_of_unlike_sites_e": {"O1": -1.46, "O2": -1.24}, "mean_basin_volumes_Å3": {"Ac": 22.6, "Pu": 14.6, "O": 16.4}}, "structure": {"cell": {"a": 10.787, "c": 10.315}, "sites": [["Ac", "18f", 0.0462, 0.2537, 0.6488], ["Pu", "3a", 0, 0, 0], ["O", "18f", 0.038, 0.2275, 0.4048], ["O", "18f", 0.0412, 0.1836, 0.8955]], "relaxed_in": "r²SCAN+U (U = 1 eV on Pu)", "starting_structure": "a calculated one from the Alexandria database"}, "ground_state": {"method": "r²SCAN+U", "program": "our DFT code", "energy_above_hull_meV_per_atom": 0, "magnetic_order": "ferromagnetic", "kind_of_order_is_decided_in_this_method": false}, "notes_on_the_results": {"notes": ["The remaining notes are on the crystal's structure and ground state.", "The ground state's moments on plutonium are the spins alone, without the orbital moments that spin–orbit coupling brings. The real moments on plutonium, and their order, may be quite different, or they may vanish.", "The magnetic order is undecided, since the lowest states are too close to rank with confidence. The spins lie 7.1 Å or more apart and hardly couple, so they would be paramagnetic at all but the lowest temperatures.", "The gap depends on the order: in r²SCAN+U and on the same k-points, another state, with opposed spins and no net moment, has a gap that is 0.09 eV wider.", "An order of the f orbitals shifts atoms by up to 0.02 Å, which is averaged out in the structure that is given."]}, "run_times": {"this_property": ["Our DFT code, r²SCAN+U single point with Bader charges (19 atoms, 128 k-points, spin-polarised): 2.3 min on 16 vCPUs (Intel Xeon)."]}}